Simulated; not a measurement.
{"formula": "RuRh2Pd2", "space_group": "P-3m1", "property": "Mössbauer parameters", "of": {"nucleus": "99Ru"}, "method": {"name": "r²SCAN", "program": "dft", "known_error": "In our tests its isomer shifts missed 11 measured ones by 0.06 mm/s on average, of a range of 1.9."}, "notes": ["The parameters are for atoms at rest. Velocities are for the γ ray of 89.4 keV. The coupling is eQVzz, for the excited level's tabulated quadrupole moment Q of +231 mb (Stone, IAEA, INDC(NDS)-0833, 2021).", "The isomer shift is against Ru metal, from the density at the nucleus by a straight line that is fitted to the measured shifts of 11 sites. Four of those are complex ions, which we calculated in salts of our own choice. We haven't compared this nucleus's calculated couplings with measured ones."], "values": {"sites": {"Ru": {"isomer_shift_mm_per_s": 0.0, "quadrupole_coupling_mm_per_s": 0.1, "Vzz_1e21_V_per_m2": 1.29, "asymmetry": 0, "Vzz_axis": "along c"}}}, "structure": {"cell": {"a": 2.704, "c": 11.176}, "sites": [["Ru", "1a", 0, 0, 0], ["Rh", "2d", "1/3", "2/3", 0.1897], ["Pd", "2d", "1/3", "2/3", 0.6055]], "relaxed_in": "r²SCAN", "starting_structure": "a calculated one from the Alexandria database"}, "ground_state": {"method": "r²SCAN", "program": "dft", "energy_above_hull_meV_per_atom": 28, "magnetic_order": "none"}, "notes_on_the_results": {"notes": ["By Löwdin's projections, Ru's d orbitals hold 7.13 electrons, and dxy + dx²−y² − (dxz + dyz)/2 − dz² is +0.09, with z along the axis of Vzz. These counts move charge from anions to cations, so they compare only between sites with like neighbours, and to about 0.03 electron. A positive imbalance makes Vzz more positive, but uneven p orbitals, which aren't counted, often outweigh it."]}, "run_times": {"this_property": ["r²SCAN single point with electric field gradients (5 atoms, 7,200 k-points): 13 s on 16 vCPUs (AMD EPYC).", "r²SCAN single point with electric field gradients (5 atoms, 3,174 k-points): 22 s on 4 vCPUs (AMD EPYC).", "r²SCAN single point (5 atoms, 1,620 k-points): 19 s on 4 vCPUs (AMD EPYC).", "Together these used 6.2 vCPU-minutes."]}}